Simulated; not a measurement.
{"formula": "La2Ni3PdGa2", "space_group": "P3m1", "property": "relaxed structure and formation energy", "method": {"name": "r²SCAN", "program": "dft", "known_error": "On alloys and other crystals with few anions or none in our tests, it missed measured formation enthalpies by 0.05 eV per atom and volumes by 1.5% on average. Its competing phases and elements may have used any of our builds. Put on one zero, their energies agreed within 0.13 meV per atom in nine of ten, but about one magnetic run in fifty ended in another state."}, "notes": ["A learned potential took the relaxation's first steps, and DFT finished it. No distortion of lower symmetry was looked for, except any that an order of spins or orbitals brings, so the crystal may be unstable against one.", "The hull is built from a list of measured and predicted phases of these elements, in the same method. Most of those were relaxed by a learned potential and then loosely by DFT, which in a few left the potential's cell as it was.", "In our tests the cohesive energies of 22 transition metals missed by 0.4 eV per atom on average, and a compound carries its elements' errors in proportion.", "The states at the Fermi level are averaged over about 0.1 eV.", "A label such as La1 counts that element's sites, in the structure's order.", "Our list of phases has no other structure of this formula, so none was compared."], "structure": {"cell": {"a": 4.237, "c": 9.719}, "sites": [["La", "1a", 0, 0, 0], ["La", "1b", "1/3", "2/3", 0.4895], ["Ni", "1a", 0, 0, 0.2817], ["Ni", "1a", 0, 0, 0.6917], ["Ni", "1b", "1/3", "2/3", 0.203], ["Pd", "1b", "1/3", "2/3", 0.8052], ["Ga", "1c", "2/3", "1/3", 0.2438], ["Ga", "1c", "2/3", "1/3", 0.7278]], "relaxed_in": "r²SCAN", "before_relaxation": {"source": "a calculated one from the Open Quantum Materials Database", "space_group": "P3m1", "cell": {"a": 4.268, "c": 9.63}, "sites": [["La", "1a", 0, 0, 0], ["La", "1b", "1/3", "2/3", 0.4868], ["Ni", "1a", 0, 0, 0.2878], ["Ni", "1a", 0, 0, 0.6859], ["Ni", "1b", "1/3", "2/3", 0.1949], ["Pd", "1b", "1/3", "2/3", 0.8077], ["Ga", "1c", "2/3", "1/3", 0.242], ["Ga", "1c", "2/3", "1/3", 0.7293]]}}, "values": {"formation_energy_eV_per_atom": -0.576, "energy_above_hull_meV_per_atom": 39, "cohesive_energy_eV_per_atom": 4.53, "band_gap_eV": 0.0, "states_at_fermi_level_per_eV_per_atom": 0.64, "unenhanced_sommerfeld_coefficient_mJ_per_K2_per_mol_of_atoms": 1.5, "density_g_per_cm3": 7.69, "volume_Å3_per_atom": 18.88, "magnetic_order": "none", "dimensions_of_bonding": 3, "is_polar": true, "nearest_neighbours_Å": {"Ni–Ga": 2.47, "Pd–Ga": 2.56, "La–Ni": 2.74}, "neighbours": {"La1": "5 Ni (1 at 2.74, 1 at 3.00 and 3 at 3.14 Å), 3 Pd at 3.09 Å and 3 Ga at 3.41 Å", "La2": "7 Ni (1 at 2.78, 3 at 3.14 and 3 at 3.17 Å), 1 Pd at 3.07 Å and 6 Ga (3 at 3.37 and 3 at 3.42 Å)", "Ni1 and Ni3": "3 Ga at 2.47 to 2.48 Å, 3 Ni at 2.56 Å and 4 La (1 at 2.74 to 2.78 and 3 at 3.14 to 3.17 Å)", "Ni2": "3 Ga at 2.47 Å, 3 Pd at 2.68 Å and 4 La (1 at 3.00 and 3 at 3.14 Å)", "Pd": "3 Ga at 2.56 Å, 3 Ni at 2.68 Å and 4 La (1 at 3.07 and 3 at 3.09 Å)", "Ga1": "6 Ni (3 at 2.47 and 3 at 2.48 Å) and 6 La (3 at 3.41 and 3 at 3.42 Å) [distorted icosahedron]", "Ga2": "3 Ni at 2.47 Å, 3 Pd at 2.56 Å and 3 La at 3.37 Å"}, "lowest_mixture_of_other_formulas": [{"formula": "LaNi4Ga", "space_group": "Cmmm", "share_of_atoms": 0.5, "formation_energy_eV_per_atom": -0.408, "structure_is_by_analogy": true}, {"formula": "LaPdGa", "space_group": "Pnma", "share_of_atoms": 0.375, "formation_energy_eV_per_atom": -0.89, "structure_is_by_analogy": true}, {"formula": "LaNiGa", "space_group": "P2_1/c", "share_of_atoms": 0.125, "formation_energy_eV_per_atom": -0.615, "structure_is_from": "the Materials Project"}], "energy_above_that_mixture_meV_per_atom": 39}, "notes_on_the_results": {"notes": ["The formation energy is relative to double hcp La, ferromagnetic fcc Ni, fcc Pd (ferromagnetic in r²SCAN, unlike the real metal; the moments lower that metal by about 10 meV per Pd atom) and α-Ga.", "No lower state came from starting with parallel or opposed spins."]}, "run_times": {"relaxation_and_ground_state": ["The learned potential PET-OMat, first guess at the structure, which DFT may not use (8 atoms): 13 s on 4 vCPUs (AMD EPYC).", "r²SCAN single point, 10 runs (8 atoms): from 13 s (243 k-points, light settings) to 30 s (576 k-points) on 4 vCPUs (AMD EPYC), summing to 3.7 min.", "r²SCAN single point, 2 runs (16 atoms, 144 k-points, spin-polarised, light settings): 35 to 36 s each on 16 vCPUs (AMD EPYC).", "r²SCAN relaxation (8 atoms, 243 k-points, 6 steps): 32 s on 4 vCPUs (AMD EPYC).", "r²SCAN single point with band energies (8 atoms, 324 k-points, bands at 192 k-points): 15 s on 16 vCPUs (AMD EPYC).", "Together these used 41 vCPU-minutes."]}}